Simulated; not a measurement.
{"formula": "AgBiO2", "space_group": "P2_1/m", "property": "dielectric response", "method": {"name": "r²SCAN perturbation theory for the field, and r²SCAN+rVV10 finite displacements for the vibrations, at 0 K", "program": "dft", "known_error": "In our tests of r²SCAN on salts of Pb or Bi, without spin–orbit coupling, the static permittivity was typically 17% from the measured one and up to 68% (12 crystals), and no electronic permittivity under 10 was compared with a measurement."}, "notes": ["The indices and the reflectance, at normal incidence, hold well below the gap and above the vibrations, and the polarisability is by Clausius and Mossotti's relation. A single permittivity is a mean over directions, and the single index and the reflectance follow from the mean electronic permittivity. The principal indices are listed lowest first, and the birefringence is their spread.", "Tensors have x along a and y in the plane of a and b, and a Born tensor is that of the atom at its site's listed position, with a row for each direction of the field. An element's sites are numbered in the structure's order.", "The listed frequencies are harmonic, at Γ and transverse, with each degenerate set given once. Stability away from Γ wasn't calculated.", "The remaining notes are on the crystal's structure and ground state.", "r²SCAN+rVV10 puts Cu's and Ag's filled d levels too high, so such a compound's gap is typically 0.8 to 1.5 eV too narrow, and can close.", "With spin–orbit coupling a gap in r²SCAN+rVV10 is usually too narrow, so it needn't be nearer the real one than the gap without."], "caution": "The crystal's structure or ground state is in some doubt; see the notes after the results.", "structure": {"cell": {"a": 5.816, "b": 3.49, "c": 6.735, "beta": 101.22}, "sites": [["Ag", "2e", 0.1952, 0.25, 0.092], ["Bi", "2e", 0.7326, 0.25, 0.3838], ["O", "2e", 0.0933, 0.25, 0.3735], ["O", "2e", 0.3113, 0.25, 0.8201]], "relaxed_in": "r²SCAN+rVV10", "starting_structure": "a calculated one from the Alexandria database"}, "values": {"static_permittivity": 18.4, "electronic_permittivity": 6.21, "ionic_permittivity": 12.2, "refractive_index": 2.49, "principal_refractive_indices": [2.406, 2.469, 2.6], "birefringence": 0.194, "reflectance_below_the_gap": 0.183, "electronic_polarisability_Å3_per_formula_unit": 10.2, "static_permittivity_tensor": [[10.4, 0, 2.6], [0, 34.5, 0], [2.6, 0, 10.2]], "electronic_permittivity_tensor": [[6.07, 0, 0.08], [0, 6.76, 0], [0.08, 0, 5.81]], "born_charges_e": [{"site": "Ag", "mean": 1.01, "tensor": [[0.94, 0, -0.62], [0, 0.5, 0], [-0.65, 0, 1.59]]}, {"site": "Bi", "mean": 4.01, "tensor": [[3.35, 0, 0.69], [0, 5.48, 0], [0.89, 0, 3.19]]}, {"site": "O1", "mean": -2.5, "tensor": [[-2.79, 0, -0.32], [0, -2.38, 0], [-0.39, 0, -2.33]]}, {"site": "O2", "mean": -2.51, "tensor": [[-1.5, 0, 0.24], [0, -3.6, 0], [0.14, 0, -2.45]]}], "infrared_active_frequencies_cm-1": [55, 74, 190, 191, 204, 375, 423, 477, 561], "permittivity_that_each_adds": [2.59, 0.02, 5.97, 0.23, 1.38, 0.69, 0.65, 0.19, 0.46], "other_optical_frequencies_cm-1": [54, 61, 81, 102, 126, 143, 260, 293, 378, 399, 562, 570], "highest_polar_longitudinal_frequency_cm-1": 627}, "ground_state": {"method": "r²SCAN+rVV10", "program": "dft", "energy_above_hull_meV_per_atom": 48, "magnetic_order": "none"}, "notes_on_the_results": {"notes": ["Light that passes straight through the layers has indices of 2.406 and 2.600, which differ by 0.193.", "For a field straight across the layers the static permittivity is 11.4. Of the 12.2 that the ions add to the mean permittivity, 5.97 comes from the vibration at 190 cm⁻¹ (kinetic energy 92% O), 2.59 from that at 55 cm⁻¹ (65% Ag and 34% Bi) and 1.38 from that at 204 cm⁻¹ (69% O, 16% Ag and 16% Bi). The polar vibrations' mean frequency, weighted by what each adds and taken over inverse squares, is 106 cm⁻¹.", "The lowest optical vibration's kinetic energy is 96% Bi, and the highest one's 98% O.", "The structure's symmetry forbids piezoelectricity.", "The remaining notes are on the crystal's structure and ground state.", "Another structure of this formula, one from the Materials Project in space group P2_1/m too but with its atoms arranged differently, lies 22 meV per atom below the crystal."]}, "run_times": {"this_property": ["r²SCAN+rVV10 finite-difference Γ-point phonons with their ground state (8 atoms, 100 k-points): 49 s on 16 vCPUs (Intel Xeon).", "r²SCAN DFPT permittivity and Born charges with their ground state (8 atoms, 100 k-points, further k-points of its own for the field's response): 17 s on 16 vCPUs (Intel Xeon).", "Together these used 18 vCPU-minutes."]}}